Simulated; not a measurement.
{"formula": "Mg2GaAl2", "space_group": "Cmmm", "property": "plasma frequency and Fermi velocity", "method": {"name": "r²SCAN", "program": "The DFT code and BoltzTraP2 26.3.1", "known_error": "In our tests on 28 metals, its plasma frequencies missed the measured ones by 13% in the median and were mostly too high, most of all in the magnets Fe and FeSn, at 1.7 and 2.6 times the measured."}, "notes": ["BoltzTraP2 interpolated the bands from 13276 irreducible k-points. The sums over the Fermi surface are at 300 K, without spin–orbit coupling. The plasma frequency is Drude's, unscreened. All electrons are taken to have one mean free path λ, which isn't calculated. Correlations that make electrons heavier are left out."], "values": {"plasma_frequency_eV": 8.82, "rms_fermi_velocity_1e5_m_per_s": 12.5, "resistivity_times_mean_free_path_1e-16_ohm_m2": 8.28, "lowest_plasma_frequency_eV": 8.22, "highest_plasma_frequency_eV": 9.31, "resistivity_times_mean_free_path_along_best_axis_1e-16_ohm_m2": 7.74, "resistivity_times_mean_free_path_along_worst_axis_1e-16_ohm_m2": 9.02}, "structure": {"cell": {"a": 4.475, "b": 13.877, "c": 2.972}, "sites": [["Mg", "4i", 0, 0.1095, 0], ["Ga", "2c", 0.5, 0, 0.5], ["Al", "4j", 0, 0.3017, 0.5]], "relaxed_in": "r²SCAN", "starting_structure": "a calculated one from the Alexandria database"}, "ground_state": {"method": "r²SCAN", "program": "dft", "energy_above_hull_meV_per_atom": 79, "magnetic_order": "none"}, "notes_on_the_results": {"notes": ["The plasma frequency is 9.31 eV along b, 8.90 along c and 8.22 along a, with a root mean square of 8.82. On their own k-mesh, these sums have 0.35 states per eV and atom at the Fermi level.", "The resistivity times λ is 7.74 × 10⁻¹⁶ Ω m² along b, 8.18 along c and 9.02 along a, with a harmonic mean of 8.28.", "The remaining notes are on the crystal's structure and ground state.", "The crystal's relaxation began in space group P2/m with 5 atoms in the primitive cell, and ended within 0.03 Å of the higher symmetry of space group Cmmm."]}, "run_times": {"this_property": ["r²SCAN single point with band energies, 5 runs (5 atoms, 486 k-points): from 8 s (bands at 216 k-points) to 16 s (bands at 320 k-points) on 4 vCPUs (AMD EPYC), summing to 63 s.", "r²SCAN single point with band energies, 8 runs (5 atoms, 486 k-points): from 7 s (bands at 604 k-points) to 16 s (bands at 3,319 k-points) on 16 vCPUs (AMD EPYC), summing to 1.7 min.", "BoltzTraP2, band interpolation and Boltzmann transport, 3 runs (5 atoms, 5 bands): from 9 s (216 irreducible k-points) to 18 s (1,628 irreducible k-points) on 4 vCPUs (AMD EPYC), summing to 37 s.", "BoltzTraP2, band interpolation and Boltzmann transport, 2 runs (5 atoms, 5 bands): 62 s (4,682 irreducible k-points) and 9.5 min (13,276 irreducible k-points) on 32 vCPUs.", "Together these used 6.2 vCPU-hours."]}}